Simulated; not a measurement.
{"formula": "BaTi2O5", "space_group": "C2/m", "property": "elastic stiffness", "method": {"name": "r²SCAN, from the stresses under small strains with the atoms relaxed, at 0 K", "program": "dft", "known_error": "In our tests of r²SCAN on semiconductors and insulators without moments, the bulk modulus was typically 6% from the measured one (167 crystals), and the shear modulus 4%, mostly too high (57)."}, "notes": ["The remaining notes are on the crystal's structure and ground state.", "A measured crystal that otherwise matches it is reported with a distortion to a lower symmetry, which the calculated one lacks.", "A real form can lie above another if it is made at high pressure or temperature. DFT can also misrank two forms, as r²SCAN puts rutile above anatase, and hcp Co above bcc.", "The gap in r²SCAN is typically 20 to 30% too narrow, by our tests."], "caution": "Some of these results are doubtful; see the notes after them.", "values": {"bulk_modulus_GPa": null, "shear_modulus_GPa": null, "young_modulus_GPa": null, "poisson_ratio": null, "elastically_stable": null, "elastic_constants_GPa": null, "density_g_per_cm3": 5.11}, "measured": ["Measured on BaTi2O5 (monoclinic, C2): density 5.2 g/cm³ (single crystal)."], "structure": {"cell": {"a": 16.939, "b": 3.885, "c": 9.524, "beta": 103.04}, "sites": [["Ba", "2a", 0, 0, 0], ["Ba", "4i", 0.1312, 0, 0.4843], ["Ti", "4i", 0.2945, 0, 0.1268], ["Ti", "4i", 0.333, 0, 0.8031], ["Ti", "4i", 0.4617, 0, 0.2907], ["O", "2d", 0, 0.5, 0.5], ["O", "4i", 0.0344, 0, 0.7085], ["O", "4i", 0.1756, 0, 0.1619], ["O", "4i", 0.2353, 0, 0.8995], ["O", "4i", 0.2887, 0, 0.622], ["O", "4i", 0.3479, 0, 0.3133], ["O", "4i", 0.3923, 0, 0.0747], ["O", "4i", 0.4417, 0, 0.7882]], "relaxed_in": "r²SCAN", "starting_structure": "a calculated one from the Materials Project"}, "ground_state": {"method": "r²SCAN", "program": "dft", "energy_above_hull_meV_per_atom": 8, "magnetic_order": "none"}, "notes_on_the_results": {"notes": ["A strain of about 1% moves atoms by up to 0.13 Å, which gains up to 2 meV per atom, so the crystal is unstable or nearly so, and there are no reliable elastic constants.", "A linear fit to the stresses all the same gives, in GPa, C₁₁ = 254, C₁₂ = 104, C₁₃ = 96.2, C₂₂ = 249, C₂₃ = 103, C₃₃ = 153, C₄₄ = 84.7, C₅₅ = 76.5, C₆₆ = 80.7, C₁₅ = 12.5, C₂₅ = −12.5, C₃₅ = 0.0, C₄₆ = −25.2 (atoms relaxed under strains of about 1%, x along a and y in the plane of a and b). Hill's mean of those gives a bulk modulus of 136 GPa and a shear modulus of 67.7 GPa. These numbers may be far off, and don't count as results.", "The remaining notes are on the crystal's structure and ground state.", "Another structure of this formula, one from the Materials Project in space group Pnma, lies 6 meV per atom below the crystal."]}, "run_times": {"this_property": ["r²SCAN relaxation in a fixed cell for the elastic constants, 8 runs (24 atoms, 60 k-points): from 70 s (10 steps) to 4.4 min (17 steps) on 16 vCPUs, summing to 19 min."]}}